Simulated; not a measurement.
{"formula": "HfZrB4", "space_group": "Immm", "property": "electric field gradients and quadrupole couplings", "method": {"name": "r²SCAN", "program": "dft", "known_error": "In our tests on 74 crystals, 83 quadrupole couplings of various elements lay typically 10% from the measured ones, and within 25% four times in five, though small ones can be far off."}, "notes": ["The gradients are for atoms at rest. Vzz is the tensor's principal value of largest size. A coupling is the size of eQVzz/h, for the isotope's tabulated quadrupole moment Q (Stone, IAEA, INDC(NDS)-0833, 2021).", "Spin–orbit coupling is left out, which can move the gradients at and beside Hf. In our tests it moved some heavy elements' by next to nothing, and Bi's in Bi₂Se₃ by over half."], "caution": "Some of these results are doubtful; see the notes after them.", "structure": {"cell": {"a": 3.152, "b": 5.46, "c": 7.03}, "sites": [["Hf", "2a", 0, 0, 0], ["Zr", "2c", 0.5, 0.5, 0], ["B", "8l", 0, 0.3334, 0.2506]], "relaxed_in": "r²SCAN", "starting_structure": "a calculated one from the Alexandria database"}, "values": {"sites": {"Hf": {"Vzz_1e21_V_per_m2": 10.8, "asymmetry": 0.08, "isotope": "177Hf", "quadrupole_coupling_size_MHz": 877, "highest_NQR_line_MHz": 188}, "Zr": {"Vzz_1e21_V_per_m2": 4.15, "asymmetry": 0.1, "isotope": "91Zr", "quadrupole_coupling_size_MHz": 17.7, "highest_NQR_line_MHz": 5.29}, "B": {"Vzz_1e21_V_per_m2": 0.09, "asymmetry": 0.13, "Vzz_axis": "at 75° to its shortest bond (to B)", "isotope": "11B", "quadrupole_coupling_size_MHz": 0.089, "highest_NQR_line_MHz": 0.045}}}, "ground_state": {"method": "r²SCAN", "program": "dft", "energy_above_hull_meV_per_atom": 1, "magnetic_order": "none"}, "notes_on_the_results": {"notes": ["Among the atoms of B, Vzz lies along 2 different directions.", "By Löwdin's projections, B's p orbital along the axis of Vzz holds 0.91 electrons, and the two across it 0.85 each on average. These counts move charge from anions to cations, so they compare only between sites with like neighbours, and to about 0.03 electron. In our tests an imbalance of under 0.2 electron followed the gradient poorly.", "At Hf and Zr, a coarser mesh of k-points may change the gradient by up to a quarter, or by 0.04 × 10²¹ V/m² where it is small."]}, "run_times": {"this_property": ["r²SCAN single point with electric field gradients (6 atoms, 6,912 k-points): 20 s on 16 vCPUs (Intel Xeon).", "r²SCAN single point with electric field gradients (6 atoms, 2,880 k-points): 19 s on 4 vCPUs (Intel Xeon).", "r²SCAN single point (6 atoms, 1,536 k-points): 20 s on 4 vCPUs (Intel Xeon).", "Together these used 7.9 vCPU-minutes."]}}